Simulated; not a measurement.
{"formula": "AgZnAl2", "space_group": "R3m", "property": "relaxed structure and formation energy", "method": {"name": "r²SCAN", "program": "dft", "known_error": "On alloys and other crystals with few anions or none in our tests, it missed measured formation enthalpies by 0.05 eV per atom and volumes by 1.5% on average. Its competing phases and elements may have used any of our builds. Put on one zero, their energies agreed within 0.13 meV per atom in nine of ten, but about one magnetic run in fifty ended in another state."}, "notes": ["A learned potential took the relaxation's first steps, and DFT finished it. No distortion of lower symmetry was looked for, except any that an order of spins or orbitals brings, so the crystal may be unstable against one.", "The hull is built from a list of measured and predicted phases of these elements, in the same method. Most of those were relaxed by a learned potential and then loosely by DFT, which in a few left the potential's cell as it was.", "In our tests the cohesive energies of 22 transition metals missed by 0.4 eV per atom on average, and a compound carries its elements' errors in proportion.", "The states at the Fermi level are averaged over about 0.1 eV.", "A label such as Al1 counts that element's sites, in the structure's order.", "The formation energy is relative to fcc Ag, hcp Zn and fcc Al."], "structure": {"cell": {"a": 2.892, "c": 26.246}, "sites": [["Ag", "3a", 0, 0, 0], ["Zn", "3a", 0, 0, 0.2497], ["Al", "3a", 0, 0, 0.5021], ["Al", "3a", 0, 0, 0.7506]], "relaxed_in": "r²SCAN", "before_relaxation": {"source": "a calculated one from the Alexandria database", "space_group": "R3m", "cell": {"a": 2.969, "c": 25.909}, "sites": [["Ag", "3a", 0, 0, 0], ["Zn", "3a", 0, 0, 0.2487], ["Al", "3a", 0, 0, 0.5019], ["Al", "3a", 0, 0, 0.75]]}}, "values": {"formation_energy_eV_per_atom": -0.013, "energy_above_hull_meV_per_atom": 16, "cohesive_energy_eV_per_atom": 2.89, "band_gap_eV": 0.0, "states_at_fermi_level_per_eV_per_atom": 0.18, "unenhanced_sommerfeld_coefficient_mJ_per_K2_per_mol_of_atoms": 0.42, "density_g_per_cm3": 5.96, "volume_Å3_per_atom": 15.84, "magnetic_order": "none", "dimensions_of_bonding": 3, "is_polar": true, "nearest_neighbours_Å": {"Zn–Al": 2.7, "Ag–Al": 2.76, "Ag–Zn": 2.76}, "neighbours": {"Ag": "3 Zn at 2.76 Å, 3 Al at 2.76 Å and 6 Ag at 2.89 Å [cuboctahedron]", "Zn": "3 Al at 2.70 Å, 3 Ag at 2.76 Å and 6 Zn at 2.89 Å [cuboctahedron]", "Al1": "3 Zn at 2.70 Å and 9 Al (3 at 2.78 and 6 at 2.89 Å) [cuboctahedron]", "Al2": "3 Ag at 2.76 Å and 9 Al (3 at 2.78 and 6 at 2.89 Å) [cuboctahedron]"}, "lowest_mixture_of_other_formulas": [{"formula": "AgZn2", "space_group": "Fd-3m", "share_of_atoms": 0.375, "formation_energy_eV_per_atom": -0.048, "structure_is_by_analogy": true}, {"formula": "Al", "share_of_atoms": 0.375}, {"formula": "AgAl", "space_group": "Pmmn", "share_of_atoms": 0.25, "formation_energy_eV_per_atom": -0.043, "structure_is_from": "Alexandria"}], "energy_above_that_mixture_meV_per_atom": 16}, "notes_on_the_results": {"notes": ["Another structure of this formula, one from Alexandria in space group R-3m, lies 14 meV per atom above the crystal.", "No lower state came from starting with parallel spins."]}, "run_times": {"relaxation_and_ground_state": ["The learned potential PET-MAD, first guess at the structure, which DFT may not use (4 atoms): 18 s on 4 vCPUs (AMD EPYC).", "r²SCAN single point, 4 runs (4 atoms): from 7 s (128 k-points, spin-polarised) to 11 s (675 k-points, spin-polarised, light settings) on 4 vCPUs (AMD EPYC), summing to 33 s.", "r²SCAN relaxation (4 atoms, 675 k-points, 7 steps): 13 s on 4 vCPUs (AMD EPYC).", "r²SCAN relaxation (4 atoms, 3,456 k-points, 6 steps): 14 s on 16 vCPUs (AMD EPYC).", "r²SCAN single point with band energies (4 atoms, 784 k-points, bands at 338 k-points): 12 s on 4 vCPUs (AMD EPYC).", "Together these used 8.8 vCPU-minutes."]}}